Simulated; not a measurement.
{"formula": "Bi12TiO20", "space_group": "I23", "property": "the gap and the moments in a hybrid functional", "method": {"name": "a hybrid functional, starting from the crystal as relaxed in r²SCAN", "program": "dft", "settings": {"hybrid": "B3LYP"}, "run_in": "B3LYP", "as_run": ["The DFT code calculated the crystal as relaxed in r²SCAN, with no atom moved, in B3LYP, which has 20% exact exchange at every range, with parameters fitted to molecules."], "in_general": "Bands and any moments are made self-consistent in the hybrid from the ground state's magnetic order, with atoms held and without spin–orbit coupling. The less a crystal screens, the more exact exchange it needs. In our tests against 125 nonmagnetic solids' measured gaps, HSE06 was mostly nearer where PBE0 gave under 5 eV, which averaged 0.5 too wide. PBE0 was nearer above. Beyond 6.5 eV both fell short. The DFT code gives the levels and the moments, and our own scripts find the band edges among them.", "caveats": ["Spin–orbit coupling, which is left out, may narrow this gap. In our tests on 266 insulators with bismuth, pooled over methods from PBE and r²SCAN to hybrids and G₀W₀, it took 0.45 eV off the gap in the median, and up to 1.7."]}, "notes": ["The DFT code calculated the crystal as relaxed in r²SCAN, with no atom moved, in B3LYP, which has 20% exact exchange at every range, with parameters fitted to molecules."], "values": {"band_gap_by_B3LYP_in_eV": 3.97}, "structure": {"cell": {"a": 10.217}, "sites": [["Bi", "24f", 0.0159, 0.1769, 0.3189], ["Ti", "2a", 0, 0, 0], ["O", "8c", 0.1932, 0.1932, 0.1932], ["O", "8c", 0.3967, 0.3967, 0.3967], ["O", "24f", 0.0125, 0.3667, 0.7478]], "relaxed_in": "r²SCAN", "starting_structure": "a calculated one from the Materials Project"}, "notes_on_the_results": {"notes": ["Band gap (B3LYP): 3.97 eV, indirect, from Γ to H. The least direct gap is 4.38 eV, at a point near k = (0.59, 0.03, 0). Spin–orbit coupling, which is left out, may narrow this gap. In our tests on 266 insulators with bismuth, pooled over methods from PBE and r²SCAN to hybrids and G₀W₀, it took 0.45 eV off the gap in the median, and up to 1.7. r²SCAN's own gap is 2.86 eV, and its least direct gap is 3.26 eV. Here k is in the reciprocal axes of the conventional cell."]}, "run_times": {"this_calculation": ["B3LYP single point with band energies (33 atoms, 3×3×3 k-mesh, bands at 4 k-points): 2.2 min on 16 vCPUs (AMD EPYC)."]}}